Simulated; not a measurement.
{"formula": "Sc6ZrS8", "space_group": "Fm-3m", "property": "plasma frequency and Fermi velocity", "method": {"name": "r²SCAN", "program": "The DFT code and BoltzTraP2 26.3.1", "known_error": "In our tests on 28 metals, its plasma frequencies missed the measured ones by 13% in the median and were mostly too high, most of all in the magnets Fe and FeSn, at 1.7 and 2.6 times the measured."}, "notes": ["BoltzTraP2 interpolated the bands from 1240 irreducible k-points. The sums over the Fermi surface are at 300 K, without spin–orbit coupling. The plasma frequency is Drude's, unscreened. All electrons are taken to have one mean free path λ, which isn't calculated. Correlations that make electrons heavier are left out."], "structure": {"cell": {"a": 10.374}, "sites": [["Sc", "24d", 0, 0.25, 0.25], ["Zr", "4a", 0, 0, 0], ["S", "8c", 0.25, 0.25, 0.25], ["S", "24e", 0.2533, 0, 0]], "relaxed_in": "r²SCAN", "starting_structure": "a calculated one from the Alexandria database"}, "values": {"plasma_frequency_eV": 4.39, "rms_fermi_velocity_1e5_m_per_s": 5.3, "resistivity_times_mean_free_path_1e-16_ohm_m2": 14.8}, "ground_state": {"method": "r²SCAN", "program": "dft", "energy_above_hull_meV_per_atom": 38, "magnetic_order": "none"}, "notes_on_the_results": {"notes": ["On their own k-mesh, these sums have 0.49 states per eV and atom at the Fermi level."]}, "run_times": {"this_property": ["r²SCAN single point with band energies, 2 runs (15 atoms, 6×6×6 k-mesh): 14 s (bands at 20 k-points) and 17 s (bands at 35 k-points) on 4 vCPUs (AMD EPYC).", "r²SCAN single point with band energies, 9 runs (15 atoms, 6×6×6 k-mesh): from 11 s (bands at 84 k-points) to 48 s (bands at 1,240 k-points) on 16 vCPUs (AMD EPYC), summing to 3.6 min.", "BoltzTraP2, band interpolation and Boltzmann transport, 6 runs (15 atoms, 8 bands): from 5 s (84 irreducible k-points) to 25 s (1,240 irreducible k-points) on 4 vCPUs (AMD EPYC), summing to 55 s.", "Together these used 64 vCPU-minutes."]}}